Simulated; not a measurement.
{"formula": "NbMoS4", "space_group": "P-6m2", "property": "magnetic moments under pressure", "method": {"name": "r²SCAN+rVV10, from cells of slightly less and more volume with the shape and atoms relaxed, at 0 K", "program": "dft", "known_error": "In our tests of r²SCAN on three strongly magnetic metals, the net moment's fall with pressure was within 12% of the measured one in two of them, but three times too small in YFe₂, and in 29 crystals whose d ln m/d ln V was 1 or more, another meta-GGA found no magnetic order in half, and typically differed by a factor of two in the rest."}, "notes": ["Its molecules, chains or layers are only weakly bound to one another, so the modulus, and any slope per GPa, is rough.", "The remaining notes are on the crystal's structure and ground state.", "r²SCAN+rVV10 can give a metal moments that are too large, or that the real one lacks, and can choose the wrong order."], "caution": "The crystal's structure or ground state is in some doubt; see the notes after the results.", "values": {"log_moment_slope_with_log_volume": 1.29, "hydrostatic_bulk_modulus_GPa": 36.8}, "structure": {"cell": {"a": 3.26, "c": 12.185}, "sites": [["Nb", "1a", 0, 0, 0], ["Mo", "1b", 0, 0, 0.5], ["S", "2h", "1/3", "2/3", 0.13], ["S", "2i", "2/3", "1/3", 0.3748]], "relaxed_in": "r²SCAN+rVV10", "starting_structure": "a calculated one from the Open Quantum Materials Database"}, "ground_state": {"method": "r²SCAN+rVV10", "program": "dft", "energy_above_hull_meV_per_atom": 20, "magnetic_order": "antiferromagnetic"}, "notes_on_the_results": {"notes": ["With 2% less and more volume (steps of 0.02 in ln V), and the shape and atoms relaxed, in the same magnetic order, the pressure changes by +0.83 and −0.65 GPa, which is a bulk modulus of 36.8 GPa. Each 1% of volume changes a by 0.09% and c by 0.82%.", "The integral of the spin density's size, which is 0.11 μB per atom, changes by −2.81% when squeezed and by +2.35% when stretched, so d ln m/d ln V is 1.29.", "The remaining notes are on the crystal's structure and ground state.", "Another structure of this formula, one from the Materials Project in space group Pm, lies 7 meV per atom below the crystal.", "In its magnetic order, a distortion shifts atoms by up to 0.01 Å, which is averaged out in the structure that is given.", "The ground state's bands, in r²SCAN+rVV10, touch or overlap only slightly, and that functional can close a real gap."]}, "run_times": {"this_property": ["r²SCAN+rVV10 relaxation in a fixed cell, 6 runs (24 atoms, 198 k-points, spin-polarised): from 1.8 min (2 steps) to 4.2 min (4 steps) on 16 vCPUs (Intel Xeon), summing to 18 min."]}}